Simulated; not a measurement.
{"fragment": "PF", "formula": "PF", "face": "CoSi₂(111)", "about": "Part of a network of reactions for the thermal atomic layer deposition of CoSi2 on itself. The slab was cut from the crystal at rev-vdW-DF2's lattice (a = 5.349 Å), and is 10.7 Å thick, with its lowest 50% of atoms held and Si outermost. In rev-vdW-DF2 it had the lowest surface energy of 18 endings of 9 low-index faces that aren't polar, each in its smallest cell, at chemical potentials midway between those of the film's equilibria with its two neighbouring solids. In rev-vdW-DF2's tests of this slab with Cl, CO and an adatom, a finer k-mesh than the energies' moved an energy of adsorption by up to 0.02 eV (1.6%), a wider cell (where the site was the same) by 0.01 eV (1.2%), and more held layers by 0.09 eV (7.5%), where the percentages are of those energies' mean size.", "method": "Plane-wave PAW DFT. rev-vdW-DF2 made the structures and vibrations, from starts that learned potentials proposed, and r²SCAN+rVV10, optB88-vdW and RPBE are single points on those structures. optB88-vdW is close kin to rev-vdW-DF2, so their agreement shows little, and RPBE has no dispersion, so it binds large fragments too weakly. A star marks what is adsorbed. Each fragment is alone in its cell on a clean face, where a film that grows is crowded and rough. Energies are electronic, with no zero-point energy unless they say so. The slab is Co36Si72, with its lowest 54 atoms held, in a cell of 1.12 nm² by 27.5 Å, with a dipole correction. Its k-mesh is 2×2 shifted for structures and 3×3 shifted for energies, which are extrapolated from a Gaussian smearing of 0.2 eV. Each energy had a search for lower electronic states. rev-vdW-DF2's also tested for a magnet, and the other methods have spin only where it found one. Free molecules and solids were relaxed in rev-vdW-DF2 too, in cells and meshes of their own, and each method has one cutoff for them and the slab. Atoms count as bonded within 1.22 times the sum of their covalent radii plus 0.1 Å, and hollows of different stacking aren't told apart. Wavenumbers are with the slab held still, so by the reduced mass the stretch of a bond to one of its atoms is too low, by up to about half where that atom is much the lighter.", "search": "The learned potential PET-MAD relaxed 40 starts, which were made by docking it at random sites. It then tried 16 changes to the lowest. Another learned potential relaxed 48 more starts. DFT relaxed 2 of the proposed structures.", "known_errors": ["Against 9 binding energies of H, O and small molecules on Ru, Rh and Ir, derived from measurements, the mean absolute error was 0.33 eV (29% of the mean size) in rev-vdW-DF2, 0.49 (43%) in r²SCAN+rVV10, 0.33 (29%) in optB88-vdW and 0.29 (25%) in RPBE. In rev-vdW-DF2, all of them were too strong. RPBE's error is mostly that of NH₃ and two alkanes, which it binds too weakly or not at all. In rev-vdW-DF2, 7 differences between them of over 0.2 eV (0.61 on average) were 25% off, and 100% had the right sign. So rev-vdW-DF2 missed our pass mark (0.2 eV and 25%, with differences under 50% off and 85% right in sign). Trends between faces are barely tested. No measured case had a halogen, a precursor or a large ligand, or was on Mo or a compound.", "A random 75 early fragments were searched again, about three times as hard and from another seed. In rev-vdW-DF2 that found a state over 0.1 eV lower (3% of a mean formation energy) in 6 of them, by at most 0.8 eV. The larger ones among them had had about 50 to 65 starts on PET-MAD, where later ones have 112."], "first_starts_that_became_something_else_on_PET-MAD": {"F* + P*": 8}, "formation_energy_eV": {"reaction": "HF(g) + PH3(g) → PF* + 2 H2(g)", "rev-vdW-DF2": -1.04, "r²SCAN+rVV10": -1.14, "optB88-vdW": -1.02, "RPBE": -0.54, "range": "0.60 eV, 64% of their mean size (0.12 eV without RPBE)", "signs": "agree"}, "in_rev-vdW-DF2": {"bonded": "P to 1 Co and 2 Si", "bonds_to_the_slab_Å": {"P2–Co(s)": [2.29], "P2–Si(s)": [2.39, 2.39]}, "own_bonds_Å": {"F1–P2": 1.63}, "bader_charge_e": -0.49, "bader_charges_e": {"F1": -0.79, "P2": 0.31}, "work_function_eV": {"clean": 5.15, "with_it": 5.25}, "d_band_centre_of_the_bonded_atoms_when_clean_eV": -1.26, "largest_move_of_a_slab_atom_Å": 0.08, "wavenumbers_cm-1": "79 81 190 238 264 715", "structure_Å": "F1 0.00 0.00 2.54; P2 1.06 0.62 1.46; Co(s) 0.27 0.15 -0.64; Si(s) 0.28 2.38 0.07; Si(s) 2.20 -0.95 0.06"}, "run_times": ["a search for a fragment's poses with the learned potential PET-MAD (110 atoms): 187 s on 16 vCPUs (AMD EPYC).", "relaxations with a learned potential, and not DFT (110 atoms): 6 s on one shared H100.", "rev-vdW-DF2 relaxation of a slab, 3 runs (108 to 110 atoms): 32 to 266 s each on 16 vCPUs (AMD EPYC).", "rev-vdW-DF2 single point on a slab, with a search for lower electronic states, 3 runs (108 to 110 atoms): 19 to 591 s each on 16 vCPUs (AMD EPYC, Intel Xeon).", "r²SCAN+rVV10 single point on a slab, with a search for lower electronic states, 2 runs (108 to 110 atoms): 115 to 518 s each on 16 vCPUs (AMD EPYC, Intel Xeon).", "optB88-vdW single point on a slab, with a search for lower electronic states, 2 runs (108 to 110 atoms): 45 to 80 s each on 16 vCPUs (AMD EPYC).", "RPBE single point on a slab, with a search for lower electronic states, 2 runs (108 to 110 atoms): 34 to 46 s each on 16 vCPUs (AMD EPYC).", "rev-vdW-DF2 force constants of an adsorbate by finite differences in the DFT code (110 atoms): 507 s on 16 vCPUs (Intel Xeon)."]}